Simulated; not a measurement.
{"subject": "Segregation of Ag to the coincidence interface of Mo(110) with Ta-terminated WC-type TaN(0001)", "series": ["Guests at the coincidence interface of Mo(110) with Ta-terminated WC-type TaN(0001), in which the guest changes", "Ag at the interfaces of Mo (bcc), in which the other material or the faces that meet changes"], "method": "Plane-wave PAW r²SCAN, at a cutoff of 510 eV, with no spin–orbit coupling, zero-point energy or entropy. The periodic cell has 188 sites and one guest for every 1.05 nm² of the interface, 7.7 Å from its images. Its size is fixed, and its second interface, whose atoms are held, is 13.5 Å away across the Mo. The learned potential PET-MAD proposed forms at the interface from 45 starts. r²SCAN relaxed 8 of those forms, mostly the likeliest to be lowest. The perfect crystal, in a cell of 128 sites, was searched likewise. The starts had the guest both on sites and in holes, and an atom that it replaces goes to the perfect crystal. A guest beside a vacancy wasn't tried, and a large one may lie lower there. Nor was it tried on the sites of the TaN or inside that, where it may lie lower. Relaxations ran to 0.015 eV/Å, looser than the program's default, on 3 k-points with a Gaussian smearing of 0.25 eV. Each energy is a single point on 23 k-points, at a smearing of 0.15 eV, with a search for lower electronic states, extrapolated to no smearing. In those the program solves a few k-points and interpolates to the rest, which isn't its default, and the search's trials take a coarser mesh. The other cells' meshes are about as dense. The other methods are such single points on r²SCAN's lowest structures, scaled to their own volume of Mo: PBEsol (480 eV, lengths × 0.9932) and RPBE (480 eV, lengths × 1.008). Neighbours are an element's atoms up to 1.25 times as far as its nearest. A segregation energy is a form's energy less that of the guest's lowest form in the perfect crystal, so a negative one means that the interface binds it. Whether the guest would dissolve or precipitate isn't tested.", "known_errors": "In our tests on 6 cases at interfaces, twice the area moved the lowest segregation energy by 0.04 eV on average (8% of the mean size, and at most 0.11 eV), and the change in the work of separation by 0.07 eV on average (8% of the mean size, and at most 0.18 eV). Harder searches on other potentials found a form over 0.05 eV lower, in the bulk or at the interface, in none of 20 random cases, and on the faces in 4 of 20. None of those tests had a compound wire or SiO2. ", "lab_check": "Too few measurements could be compared to pass or fail our segregation energies at interfaces. Against the only one, a loosely measured enthalpy at Al's interface with Al₂O₃, r²SCAN bound the guest too weakly, by 57% of the measured size.", "clean_interface": {"method": "r²SCAN", "surface_cells_of_wire_and_partner": [15, 14], "angle_between_their_shortest_lattice_vectors_deg": 0.4, "wire_strain_percent": 0, "partner_principal_strains_percent": [1.4, -0.7], "wire_thickness_A": 13.5, "partner_thickness_A": 11.0, "wire_atoms_in_a_full_layer": 15, "wire_atoms_added_at_the_interface": 0, "wires_outer_layers": [{"atoms": 15, "spacing_from_the_partners_first_layer_A": 2.37}], "pairs_across_the_interface": {"Mo-N": {"shortest_A": 3.87}, "Mo-Ta": {"shortest_A": 2.72, "within_3.89_A": {"pairs_per_nm2": 53.2, "mean_A": 3.09}}}, "work_of_separation_J_m2": 5.8, "work_of_parting_one_layer_within_the_wire_J_m2": 6.04, "found_by": "learned potentials' searches over translations and the number of the wire's atoms, with the lowest forms relaxed in r²SCAN. The orientation and termination were chosen, and the interface was kept sharp."}, "in_the_perfect_crystal": [{"form": "in place of Mo", "r²SCAN": {"site_without_the_guest": {"neighbours": "14 Mo at a mean 2.91 Å", "Voronoi_volume_A3": 15.6}, "guest_to_neighbours_A": {"Mo": [2.79, 2.79, 2.79, 2.79, 2.79, 2.79, 2.79, 2.79, 3.11, 3.11, 3.12, 3.12, 3.12, 3.12]}, "guest_Voronoi_volume_A3": 16.3, "largest_move_of_the_host_A": 0.06, "guest_Bader_charge_e": -0.61}}], "at_the_interface": [{"form": "in place of Mo, 1.2 Å from the plane", "such_places_per_nm2": 0.95, "r²SCAN": {"site_without_the_guest": {"neighbours": "10 Mo at a mean 2.88 Å and 3 Ta at a mean 2.98 Å", "Voronoi_volume_A3": 16.1}, "guest_to_neighbours_A": {"Ta": [2.74, 2.96, 2.97], "Mo": [2.74, 2.77, 2.78, 2.8, 2.83, 2.87, 3.07, 3.15, 3.18, 3.19]}, "guest_Voronoi_volume_A3": 16.8, "largest_move_of_the_host_A": 0.1, "guest_Bader_charge_e": -0.76, "segregation_energy_eV": -0.54}}, {"form": "in place of Mo, 1.2 Å from the plane", "such_places_per_nm2": 0.95, "r²SCAN": {"site_without_the_guest": {"neighbours": "10 Mo at a mean 2.89 Å and 3 Ta at a mean 2.99 Å", "Voronoi_volume_A3": 16.3}, "guest_to_neighbours_A": {"Ta": [2.74, 2.92, 3.01], "Mo": [2.75, 2.77, 2.78, 2.8, 2.84, 2.88, 3.07, 3.14, 3.2, 3.2]}, "guest_Voronoi_volume_A3": 16.8, "largest_move_of_the_host_A": 0.17, "guest_Bader_charge_e": -0.76, "segregation_energy_eV": -0.54}}, {"form": "in place of Mo, 1.2 Å from the plane", "such_places_per_nm2": 0.95, "r²SCAN": {"site_without_the_guest": {"neighbours": "10 Mo at a mean 2.90 Å and 3 Ta at a mean 2.98 Å", "Voronoi_volume_A3": 16.3}, "guest_to_neighbours_A": {"Ta": [2.74, 3.0, 3.05], "Mo": [2.76, 2.76, 2.77, 2.77, 2.84, 2.84, 3.09, 3.1, 3.15, 3.21]}, "guest_Voronoi_volume_A3": 16.8, "largest_move_of_the_host_A": 0.16, "guest_Bader_charge_e": -0.7, "segregation_energy_eV": -0.48}}, {"form": "in place of Mo, 1.2 Å from the plane", "such_places_per_nm2": 0.95, "r²SCAN": {"site_without_the_guest": {"neighbours": "10 Mo at a mean 2.89 Å and 3 Ta at a mean 2.96 Å", "Voronoi_volume_A3": 16.2}, "guest_to_neighbours_A": {"Ta": [2.74, 2.99, 3.06], "Mo": [2.76, 2.76, 2.77, 2.77, 2.83, 2.84, 3.07, 3.11, 3.14, 3.19]}, "guest_Voronoi_volume_A3": 16.7, "largest_move_of_the_host_A": 0.09, "guest_Bader_charge_e": -0.7, "segregation_energy_eV": -0.48}}, {"form": "in place of Mo, 1.2 Å from the plane", "such_places_per_nm2": 0.95, "r²SCAN": {"site_without_the_guest": {"neighbours": "10 Mo at a mean 2.91 Å and 3 Ta at a mean 2.99 Å", "Voronoi_volume_A3": 16.5}, "guest_to_neighbours_A": {"Ta": [2.75, 2.95, 3.12], "Mo": [2.76, 2.77, 2.77, 2.77, 2.83, 2.84, 3.1, 3.11, 3.16, 3.21]}, "guest_Voronoi_volume_A3": 16.9, "largest_move_of_the_host_A": 0.23, "guest_Bader_charge_e": -0.7, "segregation_energy_eV": -0.39}}, {"form": "in place of Mo, 1.2 Å from the plane", "such_places_per_nm2": 0.95, "r²SCAN": {"site_without_the_guest": {"neighbours": "10 Mo at a mean 2.90 Å and 3 Ta at a mean 2.94 Å", "Voronoi_volume_A3": 16.2}, "guest_to_neighbours_A": {"Ta": [2.74, 2.94, 3.12], "Mo": [2.76, 2.76, 2.77, 2.79, 2.82, 2.83, 3.05, 3.11, 3.13, 3.16]}, "guest_Voronoi_volume_A3": 16.7, "largest_move_of_the_host_A": 0.12, "guest_Bader_charge_e": -0.71, "segregation_energy_eV": -0.39}}, {"form": "in place of Mo, 1.2 Å from the plane (the roomiest site)", "such_places_per_nm2": 0.95, "r²SCAN": {"site_without_the_guest": {"neighbours": "10 Mo at a mean 2.92 Å and 4 Ta at a mean 3.14 Å", "Voronoi_volume_A3": 16.6}, "guest_to_neighbours_A": {"Ta": [2.76, 2.82, 3.23], "Mo": [2.77, 2.79, 2.81, 2.82, 2.83, 2.88, 3.09, 3.12, 3.2, 3.22]}, "guest_Voronoi_volume_A3": 17.1, "largest_move_of_the_host_A": 0.26, "guest_Bader_charge_e": -0.74, "segregation_energy_eV": -0.28}}, {"form": "in place of Mo, 3.4 Å from the plane (the tightest site)", "such_places_per_nm2": 0.95, "r²SCAN": {"site_without_the_guest": {"neighbours": "14 Mo at a mean 2.91 Å", "Voronoi_volume_A3": 15.6}, "guest_to_neighbours_A": {"Mo": [2.76, 2.77, 2.77, 2.78, 2.79, 2.79, 2.81, 2.81, 3.07, 3.1, 3.1, 3.13, 3.13, 3.15]}, "guest_Voronoi_volume_A3": 16.2, "largest_move_of_the_host_A": 0.12, "guest_Bader_charge_e": -0.61, "segregation_energy_eV": 0.23}}], "lowest_form": {"segregation_energy_eV": {"r²SCAN": -0.54, "PBEsol": -0.52, "RPBE": -0.48}, "agreement": "The methods agree on the sign. In r²SCAN, PBEsol and RPBE the interface binds the guest. They span 0.06 eV, or 11% of the largest."}, "cohesion": {"method": "The cell is parted between its two materials by 13 Å of vacuum, with a dipole correction, and relaxed. The change in the work of separation is the guest's energy on the faces less that in its lowest form at the interface (Rice and Wang's measure), so a positive one strengthens it and a negative one embrittles it. This is ideal brittle parting, with no plasticity, and it matters only as far as the guest gathers there. r²SCAN relaxed 5 of the potential's forms on the faces. The two materials stay joined at the cell's second interface.", "lab_check": "This sort missed its lab check, of the sign of a guest's effect on adhesion. With the guest in the lowest form that counted on either face, r²SCAN (in some cases r²SCAN+rVV10) had the right sign in 12 of 13 cases where it lowers a measured adhesion, and in 6 of 11 where it raises one (3 of 11 before we found values on oxides' faces unsound, and stopped counting them). With the guest kept on the wire's face those were 9 of 13 and 9 of 11. Most of the measurements are loose, and a bare face can be far more reactive than a real one.", "doubts": ["Some of these results are doubtful; see the notes after them."], "with_the_guest_on_the_face_of_the_wire": {"form": "added, 2.2 Å beyond the outermost plane of the face of Mo", "r²SCAN": {"guest_to_neighbours_A": {"Mo": [2.74, 2.74, 3.1, 3.12]}, "largest_move_of_the_host_A": 0.06, "guest_Bader_charge_e": -0.25, "change_in_work_function_eV": -0.26, "segregation_energy_eV": -1.92}, "change_in_work_of_separation_eV_per_guest": {"r²SCAN": -1.38, "PBEsol": -1.2, "RPBE": -1.62}, "at_this_coverage": {"r²SCAN": {"J_m2": -0.21, "percent_of_the_clean_work": -3.6}}, "agreement": "The methods agree on the sign. In r²SCAN, PBEsol and RPBE it lowers the work of this parting, which isn't the easiest. They span 0.42 eV, or 26% of the largest."}, "with_the_guest_on_the_face_of_the_other_material": {"form": "added, 2.2 Å beyond the outermost plane of the face of TaN", "r²SCAN": {"guest_to_neighbours_A": {"Ta": [2.79, 2.79, 2.79], "N": [3.63]}, "largest_move_of_the_host_A": 0.04, "guest_Bader_charge_e": -0.37, "change_in_work_function_eV": -0.47, "segregation_energy_eV": -2.37}, "change_in_work_of_separation_eV_per_guest": {"r²SCAN": -1.83, "PBEsol": -1.6, "RPBE": -2.04}, "at_this_coverage": {"r²SCAN": {"J_m2": -0.28, "percent_of_the_clean_work": -4.8}}, "agreement": "The methods agree on the sign. In r²SCAN, PBEsol and RPBE it lowers the work of separation of the interface. They span 0.44 eV, or 22% of the largest."}, "notes_on_the_results": {"doubts": ["In r²SCAN, on the faces, the cell without the guest is magnetic, which may be an artefact."]}}, "structure": {"about": "The lowest form at the interface, relaxed in r²SCAN, in Å, from the guest outwards. The interface is normal to z.", "cell": [[0.0, 7.718, 0.0], [-13.643, 0.0, 0.0], [-0.869, -1.413, 24.556]], "atoms": "Ag 0.00 0.00 0.00; Ta 1.37 0.44 2.33; Mo -2.74 0.06 -0.06; Mo -0.91 2.62 -0.10; Mo 0.96 -2.60 -0.11; Mo -0.91 -1.24 -2.35; Mo 2.83 0.08 -0.06; Mo 0.96 1.39 -2.32; Ta -0.60 -1.73 2.33; Ta -1.58 1.04 2.29; Mo -1.74 -2.52 -0.05; Mo 1.82 -1.17 -2.28; Mo -1.77 1.35 -2.27; Mo 1.83 2.61 -0.08; N -0.28 -0.13 3.79; Ta 0.36 3.24 2.32; Ta 2.32 -2.38 2.33; Ta -3.51 -1.26 2.30; Mo -3.61 -1.18 -2.27; Mo 3.68 -2.46 -0.08; Mo -3.58 2.67 -0.03; Mo 0.03 0.10 -4.53; Mo 0.04 3.95 -2.30; Mo 3.67 1.41 -2.32; N 1.66 2.05 3.79; N 2.64 -0.73 3.79; Ta 3.30 2.51 2.33; N -1.25 2.62 3.79; N 0.69 -2.89 3.80; Ta 4.29 -0.31 2.33; N -3.19 0.38 3.78; N -2.21 -2.35 3.79; Mo -4.50 -2.45 -0.02; Ta -4.48 1.43 2.31; Mo -4.51 1.41 -2.27; Mo 0.94 -2.47 -4.53; Ta -2.56 -3.96 2.31; Mo 4.59 -1.15 -2.30; Mo -2.70 0.11 -4.52; Mo 2.76 0.10 -4.52; Mo -2.70 3.95 -2.27; Mo -0.88 2.68 -4.52; Mo 4.60 2.75 -0.11; Mo 2.77 3.97 -2.34; Ta 1.35 0.38 5.20; Mo -5.42 0.18 -0.02; Mo -1.79 -2.47 -4.52; Ta -1.57 0.94 5.20; Mo 5.51 0.21 -0.09; Ta -0.60 -1.81 5.21; Mo 1.85 2.68 -4.53; Ta 0.37 3.15 5.21; N 4.60 1.40 3.77; Ta 2.33 -2.39 5.21; Mo 3.67 -2.46 -4.51; N 3.63 -3.53 3.78; Mo -3.59 2.68 -4.50; Ta -3.52 -1.29 5.20; N -4.16 3.11 3.79; Ta 5.27 -3.10 2.31; N -5.13 -1.88 3.78; N -0.28 -0.16 6.65; Ta 3.30 2.56 5.20; Ta 4.28 -0.22 5.20; Mo -6.32 -1.15 -2.27; Mo 6.41 -2.34 -0.06; Mo -4.51 -2.46 -4.51; Ta -6.41 -0.87 2.30; N 5.58 -1.37 3.77; Mo -6.32 2.78 -0.03; Ta -5.44 -3.58 2.31; Ta 6.25 1.85 2.30; Mo -0.88 -1.19 -6.76; Mo 0.94 1.38 -6.75; Mo 6.42 1.42 -2.28; Mo 4.60 2.68 -4.52; Mo 5.50 -3.72 -2.28; Ta -4.49 1.45 5.20; Mo -5.41 0.12 -4.51; Ta -2.55 -4.03 5.20; Mo -5.41 3.98 -2.26; Mo 1.85 -1.18 -6.74; Mo 5.51 0.11 -4.51; Mo -1.79 1.39 -6.77; N 1.67 2.04 6.65; N 2.65 -0.73 6.65; N -6.10 0.85 3.77; N -1.25 2.59 6.65; N 0.70 -2.92 6.65; N -3.19 0.36 6.65; N -2.22 -2.38 6.65; Mo -3.60 -1.18 -6.76; Mo 3.68 1.39 -6.74; Mo 0.03 3.96 -6.76; Ta 5.25 -2.99 5.20; Ta 1.35 0.39 8.09; N 4.60 1.44 6.65; Mo 6.41 -2.45 -4.51; Mo -6.32 2.69 -4.51; Mo 4.59 -1.18 -6.74; Mo -4.51 1.40 -6.76; Ta -1.58 0.94 8.09; Mo -2.69 3.97 -6.77; Mo 2.77 3.97 -6.74; Ta -0.60 -1.81 8.09; Ta -6.44 -0.78 5.20; Ta -5.47 -3.53 5.20; N 3.62 -3.51 6.65; Ta 6.23 1.97 5.20; N 6.56 3.59 3.77; N -4.17 3.10 6.65; N -5.14 -1.87 6.65; Ta 0.37 3.15 8.09; Ta 2.32 -2.38 8.09; N 5.58 -1.33 6.65; Ta -3.52 -1.30 8.09; Mo 0.04 0.08 -8.98; N -6.12 0.88 6.65; Ta 3.30 2.57 8.09; Ta 4.27 -0.21 8.09; Mo -6.31 -1.17 -6.75; Mo 0.95 -2.49 -8.97; Mo 2.78 0.09 -8.95; Ta -4.50 1.44 8.09; Ta -2.55 -4.03 8.09; Mo -2.68 0.11 -9.02; Mo 6.42 1.40 -6.74; Mo -0.87 2.66 -9.00; N -0.28 -0.12 9.50; Mo -1.78 -2.48 -9.01; Mo -5.41 3.97 -6.76; Mo 1.87 2.65 -8.96; Mo 5.51 3.97 -6.74; N 1.66 2.07 9.50; N 2.63 -0.71 9.50; N -1.25 2.62 9.50; N 0.69 -2.88 9.50; Mo 3.69 -2.47 -8.93; N -3.19 0.36 9.51; N -2.22 -2.36 9.51; Mo -3.59 2.69 -9.01; Ta 5.25 -2.98 8.09; N 6.55 -4.09 6.65; Mo -4.50 -2.45 -9.01; Ta -6.45 -0.78 8.10; Ta -5.47 -3.53 8.09; Mo 4.59 2.68 -8.93; Ta 6.22 1.97 8.10; Mo -5.40 0.13 -8.99; Mo 5.50 0.12 -8.95; N 4.59 1.43 9.52; N 3.61 -3.50 9.51; N -4.16 3.09 9.51; N -5.14 -1.90 9.52; Ta 1.34 0.48 10.97; N 5.57 -1.36 9.53; Ta -0.61 -1.71 10.99; Ta -1.58 1.02 10.99; Mo 0.96 1.28 -11.17; Mo 6.41 -2.45 -8.97; Mo -6.31 2.70 -8.98; Mo -0.84 -1.27 -11.23; N -6.11 0.84 9.53; Mo 1.85 -1.27 -11.14; Ta 2.31 -2.33 10.96; Mo -1.75 1.34 -11.25; Ta -3.51 -1.31 10.99; Ta 3.29 2.57 10.97; Ta 4.27 -0.26 10.97; Mo 0.06 3.85 -11.20; Ta 0.36 -4.46 10.98; Mo 3.67 1.36 -11.19; Mo -3.58 -1.14 -11.25; Ta -4.48 1.39 10.99; Ta -2.55 -4.00 10.99; Mo 2.76 3.91 -11.16; Mo 4.59 -1.20 -11.20; Mo -4.50 1.48 -11.24; Mo -2.67 3.96 -11.25; Ta 5.25 -3.07 10.98; N -7.09 -4.13 9.53; Ta -6.42 -0.90 10.99; Ta 6.24 1.86 10.99; Ta -5.45 -3.63 10.99; Mo -6.31 -1.07 -11.18; Mo 6.43 1.46 -11.16; Mo 5.51 3.98 -11.17; Mo -5.41 4.08 -11.22"}, "run_times": ["relaxations with the learned potential PET-MAD, which propose the guest's sites, 3 runs (128 to 188 atoms): 97 to 242 s each on 16 vCPUs (AMD EPYC).", "r²SCAN relaxation, 4 runs (128 to 129 atoms): 151 to 618 s each on 8 vCPUs (AMD EPYC, Intel Xeon).", "r²SCAN single point, with a search for lower electronic states, in the DFT code, 2 runs (128 to 188 atoms): 35 to 348 s each on one H200.", "r²SCAN single point, with a search for lower electronic states, in the DFT code, 10 runs (128 to 188 atoms): 485 to 6,171 s each on 16 vCPUs (AMD EPYC, AMD EPYC 9755, Intel Xeon).", "PBEsol stresses of the perfect crystal, for its lattice, in the DFT code (1 atoms): 5 s on 16 vCPUs (AMD EPYC).", "PBEsol single point, with a search for lower electronic states, in the DFT code, 3 runs (128 to 188 atoms): 269 to 776 s each on 16 vCPUs (AMD EPYC, Intel Xeon).", "RPBE stresses of the perfect crystal, for its lattice, in the DFT code (1 atoms): 4 s on 16 vCPUs (AMD EPYC).", "RPBE single point, with a search for lower electronic states, in the DFT code, 3 runs (128 to 188 atoms): 164 to 910 s each on 16 vCPUs (AMD EPYC, Intel Xeon).", "r²SCAN relaxation, 15 runs (188 to 189 atoms): 315 to 892 s each on 16 vCPUs (AMD EPYC, Intel Xeon, Intel Xeon 6975P-C).", "PBEsol single point, with a search for lower electronic states, in the DFT code, 2 runs (188 atoms): 36 to 40 s each on one H200.", "RPBE single point, with a search for lower electronic states, in the DFT code, 2 runs (188 atoms): 43 to 45 s each on one H200.", "r²SCAN relaxation, 2 runs (188 to 189 atoms): 20 to 31 s each on one H100.", "r²SCAN single point, with a search for lower electronic states, in the DFT code, 3 runs (188 to 189 atoms): 130 to 142 s each on one H100.", "PBEsol single point, with a search for lower electronic states, in the DFT code, 3 runs (188 to 189 atoms): 41 to 64 s each on one H100.", "RPBE single point, with a search for lower electronic states, in the DFT code, 3 runs (188 to 189 atoms): 63 to 80 s each on one H100."]}